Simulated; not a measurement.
{"formula": "Tb12Os5C15", "space_group": "P-62m", "property": "plasma frequency and Fermi velocity", "method": {"name": "r²SCAN", "program": "Our DFT code and BoltzTraP2 26.3.1", "known_error": "In our tests on 28 metals, its plasma frequencies missed the measured ones by 13% in the median and were mostly too high, most of all in the magnets Fe and FeSn, at 1.7 and 2.6 times the measured."}, "notes": ["BoltzTraP2 interpolated the bands from 266 irreducible k-points. The sums over the Fermi surface are at 300 K, without spin–orbit coupling. The plasma frequency is Drude's, unscreened. All electrons are taken to have one mean free path λ, which isn't calculated. Correlations that make electrons heavier are left out.", "These are the figures of the magnetic order that is given, and can change much with that order.", "The remaining notes are on the crystal's structure and ground state.", "Tb is calculated as trivalent, with its 4f electrons held in the core, so their moment and levels are left out. Its PAW file is pslibrary's, regenerated with an added f projector that was set by agreement with VASP.", "The ground state's values with spin–orbit coupling are our DFT code's without it, plus the changes that VASP finds in r²SCAN, since our DFT code can't add it with our PAW files that hold 4f electrons in the core."], "caution": "The crystal's structure or ground state is in some doubt; see the notes after the results.", "structure": {"cell": {"a": 10.713, "c": 5.101}, "sites": [["Tb", "3f", 0.2064, 0, 0], ["Tb", "3f", 0.5656, 0, 0], ["Tb", "6k", 0.1839, 0.4559, 0.5], ["Os", "2c", "1/3", "2/3", 0], ["Os", "3g", 0.8392, 0, 0.5], ["C", "3g", 0.2068, 0, 0.5], ["C", "3g", 0.5408, 0, 0.5], ["C", "3g", 0.6651, 0, 0.5], ["C", "6j", 0.1855, 0.4697, 0]], "relaxed_in": "r²SCAN", "starting_structure": "a calculated one from the Materials Project"}, "values": {"plasma_frequency_eV": 1.14, "rms_fermi_velocity_1e5_m_per_s": 1.21, "resistivity_times_mean_free_path_1e-16_ohm_m2": 52.6, "lowest_plasma_frequency_eV": 0.99, "highest_plasma_frequency_eV": 1.4, "resistivity_times_mean_free_path_along_best_axis_1e-16_ohm_m2": 38.2, "resistivity_times_mean_free_path_along_worst_axis_1e-16_ohm_m2": 64.7, "spin_polarisation_of_current_percent": 26}, "ground_state": {"method": "r²SCAN", "program": "our DFT code", "energy_above_hull_meV_per_atom": 0, "magnetic_order_without_4f_moments": "ferromagnetic", "kind_of_order_is_decided_in_this_method": false}, "notes_on_the_results": {"notes": ["The plasma frequency is 0.99 eV in the ab plane and 1.40 along c, with a root mean square of 1.14.", "The resistivity times λ is 64.7 × 10⁻¹⁶ Ω m² in the ab plane and 38.2 along c, with a harmonic mean of 52.6.", "The mean plasma frequency is 0.91 eV for the majority spin and 0.70 eV for the minority spin, which add in squares. In these sums the two spins have 0.29 and 0.25 states per eV and atom, with root-mean-square velocities of 1.30 and 1.08 × 10⁵ m/s. With one relaxation time, the current's spin polarisation is 26%, in favour of the majority spin.", "The remaining notes are on the crystal's structure and ground state.", "The magnetic order is undecided, since a rougher run with opposed spins, which are slight within the atomic spheres, ended near or below parallel spins and wasn't followed up. DFT often gives a metal weak moments, outside its 4f shells, that the real one lacks, so this one's may not be real. In the real crystal, ordered 4f spins can induce such weak moments, and set their order."]}, "run_times": {"this_property": ["Our DFT code, r²SCAN single point with band energies, 7 runs (32 atoms, 250 k-points, spin-polarised): from 1.9 min (bands at 49 k-points) to 7.1 min (bands at 320 k-points) on 16 vCPUs (AMD EPYC), summing to 32 min.", "BoltzTraP2, band interpolation and Boltzmann transport, 4 runs (32 atoms): from 5 s (21 bands, 25 irreducible k-points) to 8 s (22 bands, 266 irreducible k-points) on 4 vCPUs (AMD EPYC), summing to 24 s.", "Together these used 8.4 vCPU-hours."]}}